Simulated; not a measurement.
{"formula": "Re2P5", "space_group": "P-1", "property": "refractive index and optical absorption", "method": {"name": "r²SCAN by independent particles, moved to HSE06's gap, without excitons, local fields, phonons or spin–orbit coupling", "program": "dft", "known_error": "In our tests on 54 crystals with direct gaps over 1.2 eV, it missed the refractive index measured below the gap by 3% on average, while Abbe numbers were about a quarter too high, and absorption near the edge was often only half the measured."}, "notes": ["If p, d or f levels of Re form a band edge, spin–orbit coupling mixes them, which can brighten a weak or forbidden transition, though not one that parity forbids, and can shrink the spread between polarisations.", "The onsets share the error of HSE06's gap. In our tests on 150 semiconductors to which it gave 1 to 4 eV, HSE06 missed the measured gap by 0.3 eV on average, and was up to about 1 eV too narrow in ionic ones."], "caution": "Some of these results are doubtful; see the notes after them.", "values": {"refractive_index_at_long_wavelengths": 3.91, "electronic_permittivity": 15.3, "refractive_index_at_589_nm": 4.55, "refractive_index_at_589_nm_by_polarisation": {"at 23° from c": 4.41, "at 8° from a": 4.6, "at 33° from b": 4.64}, "birefringence_at_long_wavelengths": 0.159, "birefringence_at_589_nm": 0.23, "abbe_number": null, "onset_of_direct_absorption_at_1_per_μm_eV": 1.56, "onset_above_band_gap_eV": 0.4, "onset_of_direct_absorption_at_10_per_μm_eV": 1.97, "direct_absorption_at_589_nm_per_μm": 11, "efficiency_of_an_ideal_solar_cell_0.5_μm_thick_by_direct_absorption_percent": 24.1}, "structure": {"cell": {"a": 7.35, "b": 8.251, "c": 8.363, "alpha": 69.77, "beta": 67.88, "gamma": 87.07}, "sites": [["Re", "2i", 0.0566, 0.0879, 0.0976], ["Re", "2i", 0.1786, 0.5204, 0.2502], ["Re", "2i", 0.3037, 0.142, 0.7103], ["Re", "2i", 0.4258, 0.5783, 0.8577], ["P", "2i", 0.0228, 0.7823, 0.168], ["P", "2i", 0.108, 0.4158, 0.0479], ["P", "2i", 0.1364, 0.0403, 0.3679], ["P", "2i", 0.1607, 0.584, 0.5208], ["P", "2i", 0.2703, 0.8441, 0.7401], ["P", "2i", 0.281, 0.2532, 0.4034], ["P", "2i", 0.3188, 0.8354, 0.4648], ["P", "2i", 0.3755, 0.4517, 0.636], ["P", "2i", 0.3986, 0.0858, 0.9533], ["P", "2i", 0.4651, 0.6917, 0.056]], "relaxed_in": "r²SCAN", "starting_structure": "a measured one from the Crystallography Open Database"}, "ground_state": {"method": "r²SCAN", "program": "dft", "energy_above_hull_meV_per_atom": 0, "magnetic_order": "none"}, "notes_on_the_results": {"notes": ["Every transition is moved up by 0.51 eV, which makes the least direct gap 1.16 eV, as in HSE06. That is also its band gap.", "The transition across r²SCAN's least direct gap, at Γ, is weak: its Kane energy 2|p|²/m is 0.06 eV, as a mean over polarisations. The first transition at that point whose mean Kane energy is 1 eV or more lies 2.10 eV higher.", "Direct absorption that is under 1 per μm, but can still matter in a thick piece, begins at the least direct gap of 1.16 eV.", "Some polarisation reaches 1 per μm at 1.48 eV, and at 1.72 eV all of them do, a spread of 0.23 eV. The first polarisation lies nearly perpendicular to the ab plane and the last at 9° from a, 75° apart.", "Up to 8 eV, the mean ε₂, smoothed, has a peak of 22 at 5.3 eV.", "Light of 589 nm lies above the direct gap, so the index there is the real part of a complex one, which we haven't tested and which can change fast with the wavelength. The mean index rises by 0.0241 from 656 to 486 nm, for an Abbe number of 147.2, which doesn't count, since the crystal absorbs at or near those wavelengths.", "Sunlight (AM1.5G) offers 41.8 mA/cm² above the band gap of 1.16 eV, of which a film 500 nm thick on a mirror, with no reflection at its front, absorbs 30.4. With only the radiative loss of a perfect absorber with that gap, a film's efficiency would be 24.1%.", "Spin–orbit coupling, which is left out, narrows the least direct gap by 0.06 eV, and may move the onsets by as much.", "The remaining notes are on the crystal's structure and ground state.", "At its size, the gap in r²SCAN is typically 20 to 40% too narrow, by our tests, and can be under half the real one."]}, "run_times": {"this_property": ["HSE06 single point with band energies (28 atoms, 36 k-points, bands at 6 k-points): 51 s on 32 vCPUs (AMD EPYC).", "r²SCAN single point with independent-particle optics, 2 runs (28 atoms, 80 k-points): 39 s (1 k-point for the optics, 77 empty bands) and 19 min (131 empty bands) on 16 vCPUs (AMD EPYC).", "Together these used 5.7 vCPU-hours."]}}